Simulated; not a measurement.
{"material": "TiAl(101) on ZrO₂(210) (polar orthorhombic hafnia structure)", "family": "metal films on oxides and halides", "design": {"metal": "TiAl(101)", "substrate": "o-ZrO2(210)"}, "interface": "TiAl(101) on ZrO₂(210) (polar orthorhombic hafnia structure)", "metal_structure": "L1₀", "model": "A clean film on a clean face, at 0 K. It is strained to a common cell with at least six of its atoms to a layer, and never to a smaller one or a multiple of that, even where the two lattices match, so it usually meets the face at many different sites. The work of adhesion is the work to part them, or twice the metal's surface energy if that is less. The contact angle follows from it by the Young–Dupré equation.", "method": "r²SCAN+rVV10 with PAW at 450 eV, in the DFT code. The learned potential PET-MAD searched for the face's reconstruction and the film's placing, and DFT relaxed the lowest that it found, with the ceramic's lower half held and the film's outer layers rigid. There is no dipole correction. Each material's crystal and surface energy, and an insulator's band edges, were calculated once beforehand, and aren't among this design's timed runs.", "check_against_measurements": {"summary": "The work of adhesion was compared with published wetting, mostly read at second hand (Harding 1970, Ogino 1973, Li 1992, Gladkikh 2015, and others). Nearly all is of liquid drops, whose works were divided by 0.78, the median ratio of the liquids' measured tensions to the calculated surface energies. On 46 pairs, changes were 0.73 J/m² off, against 0.84 for predicting none, but changes of substrate alone were no better than predicting none, and Fe, Co and Ni on silica came out about 1 J/m² too low. So the least change is supported only for a change of metal. A single contact angle, fitted to all pairs, does better, at 0.60. Pairs that reacted in the laboratory were left out, though some are allowed here, such as Ti on MgO. The angle was not scored, and the height and the barrier are unchecked. Three pairs that were found later, on Y₂O₃ and BaTiO₃, were missed by 0.4 to 0.6 J/m², and leave those figures nearly as they are. Only 16 of the listed crystals were compared, so the rest are unchecked, as are films of Sb, Bi and compounds.", "properties": {"work of adhesion": {"bar": "missed, with an error in a change of 0.73 J/m² where at most 0.45 was allowed, and 73% of signs right where 80% were needed", "least_change_taken_as_resolved": "0.8 J/m²"}}, "failed": {"a work of adhesion's change between two substrates": "an error in a change of 0.68 J/m², against a bar of 0.45 and 0.60 for predicting no change"}}, "warnings": ["The film is perfectly ordered, and none of its elements is let gather at a face. Its contact angle is only formal."], "work_of_adhesion_J_per_m2": 1.94, "work_to_part_J_per_m2": 1.94, "work_to_part_before_sides_relax_J_per_m2": 2.97, "work_to_part_by_PET_MAD_J_per_m2": 1.77, "contact_angle_degrees": 93, "metal_surface_energy_J_per_m2": 2.05, "ceramic_surface_energy_mean_of_both_faces_J_per_m2": 1.75, "first_layer_above_highest_ceramic_atom_angstrom": 1.9, "first_layer_to_nearest_ceramic_atom": {"Al–O": {"least_angstrom": 3.41, "mean_angstrom": 3.52}, "Al–Zr": {"least_angstrom": 2.9, "mean_angstrom": 3.25}, "Ti–O": {"least_angstrom": 1.92, "mean_angstrom": 1.95}, "Ti–Zr": {"least_angstrom": 3.07, "mean_angstrom": 3.1}}, "in_the_top_angstrom_of_a_cell_of_the_bare_face": "4 O and 2 Zr", "area_angstrom2": 58.0, "film_principal_strains": [0.0307, 0.0168], "angle_as_laid_between_film_shortest_in_plane_bond_and_face_shortest_repeat_degrees": 90.0, "k_mesh": [5, 2, 1], "electron_barrier_with_HSE06_edges_eV": 1.29, "ceramic_HSE06_gap_on_its_mesh_eV": 5.52, "barrier_range_over_the_middle_atoms_eV": 0.46, "barrier_definition": "The bulk's HSE06 conduction edge, lined up on the electrostatic potential at the slab's middle atoms, less the slab's r²SCAN+rVV10 Fermi level. The range is the span of those atoms' line-ups. That span is between single sites of a thin, relaxed slab, and isn't the mean's error. In 173 test designs the innermost atoms alone moved the mean by at most about 0.25 eV.", "bulk_HSE06_and_r2SCAN_edges_seconds_on_16_CPUs": 137, "crystals": ["ZrO₂ is indexed in Pca21, with a = 5.271 Å, b = 5.061 Å, c = 5.084 Å, as DFT relaxed it. It started from the Materials Project's entry mp-556605, which PET-MAD relaxed first.", "TiAl is indexed in P4/mmm, with a = 2.806 Å, c = 4.057 Å, as DFT relaxed it. It started from the Materials Project's entry mp-1953, which PET-MAD relaxed first."], "structure_relaxed_by_PET_MAD": {"cell_angstrom": [[0.0, 5.084, 0.0], [-11.413, 0.0, 0.0], [0.0, 0.0, 28.767]], "elements": ["O", "Zr", "Zr", "O", "O", "O", "O", "O", "O", "Zr", "Zr", "O", "O", "Zr", "Zr", "O", "O", "O", "O", "O", "O", "Zr", "Zr", "O", "O", "Zr", "Zr", "O", "O", "O", "O", "O", "O", "Zr", "Zr", "O", "O", "Zr", "Zr", "O", "O", "O", "O", "O", "O", "Zr", "Zr", "O", "Ti", "Ti", "Ti", "Ti", "Al", "Al", "Al", "Al", "Ti", "Ti", "Ti", "Ti", "Al", "Al", "Al", "Al", "Ti", "Ti", "Ti", "Ti", "Al", "Al", "Al", "Al", "Ti", "Ti", "Ti", "Ti", "Al", "Al", "Al", "Al"], "positions_angstrom": [[-1.14, 0.905, 5.537], [-11.19, 2.089, 6.309], [-5.427, 0.148, 6.143], [-6.975, 1.186, 5.5], [-3.834, 1.357, 6.306], [-3.708, 3.948, 6.546], [-9.582, 0.937, 6.485], [-9.53, 3.463, 6.622], [-6.193, 3.498, 6.89], [-7.883, 2.297, 6.917], [-2.206, 0.11, 7.046], [-0.918, 3.475, 7.254], [-5.745, 0.954, 7.963], [-4.341, 2.63, 7.973], [-9.827, 4.919, 8.22], [-0.275, 0.998, 8.043], [-8.247, 1.211, 8.626], [-8.144, 3.771, 8.846], [-2.832, 1.285, 8.72], [-2.765, 3.809, 9.026], [-10.61, 3.28, 9.332], [-1.084, 2.549, 9.271], [-6.64, 0.007, 9.559], [-5.507, 3.253, 9.575], [-10.046, 0.732, 10.272], [-8.868, 2.491, 10.358], [-2.986, 0.051, 10.585], [-4.88, 0.807, 10.5], [-1.274, 1.173, 10.785], [-1.308, 3.775, 11.309], [-7.364, 1.205, 11.071], [-7.188, 3.728, 11.477], [-3.91, 3.685, 11.954], [-5.524, 2.424, 11.582], [-11.076, -0.026, 11.782], [-9.948, 3.285, 11.937], [-3.203, 1.106, 12.555], [-1.899, 2.614, 12.921], [-7.513, 4.948, 13.093], [-9.34, 0.707, 12.908], [-5.91, 1.142, 13.178], [-5.94, 3.774, 14.078], [-0.421, 1.245, 13.189], [-0.3, 3.658, 14.11], [-8.577, 3.599, 14.327], [-10.113, 2.341, 13.844], [-4.306, 4.97, 13.781], [-2.964, 3.512, 14.396], [-11.68, 8.838, 16.067], [-14.528, 8.834, 16.299], [-17.386, 8.855, 16.073], [-20.21, 8.882, 16.215], [-10.261, 6.263, 16.518], [-13.121, 6.232, 16.455], [-15.955, 6.19, 16.484], [-18.811, 6.219, 16.424], [-11.683, 5.268, 18.679], [-14.533, 5.288, 18.73], [-17.397, 5.246, 18.677], [-20.241, 5.29, 18.714], [-10.259, 7.853, 18.624], [-13.089, 7.831, 18.613], [-15.98, 7.832, 18.614], [-18.811, 7.824, 18.59], [-11.682, 6.922, 20.959], [-14.536, 6.922, 20.959], [-17.389, 6.922, 20.959], [-20.242, 6.922, 20.959], [-10.256, 9.464, 20.959], [-13.109, 9.464, 20.959], [-15.962, 9.464, 20.959], [-18.815, 9.464, 20.959], [-11.682, 8.568, 23.267], [-14.536, 8.568, 23.267], [-17.389, 8.568, 23.267], [-20.242, 8.568, 23.267], [-10.256, 6.025, 23.267], [-13.109, 6.025, 23.267], [-15.962, 6.025, 23.267], [-18.815, 6.025, 23.267]]}, "structure_relaxed_by_DFT": {"cell_angstrom": [[0.0, 5.084, 0.0], [-11.413, 0.0, 0.0], [0.0, 0.0, 28.767]], "elements": ["O", "Zr", "Zr", "O", "O", "O", "O", "O", "O", "Zr", "Zr", "O", "O", "Zr", "Zr", "O", "O", "O", "O", "O", "O", "Zr", "Zr", "O", "O", "Zr", "Zr", "O", "O", "O", "O", "O", "O", "Zr", "Zr", "O", "O", "Zr", "Zr", "O", "O", "O", "O", "O", "O", "Zr", "Zr", "O", "Ti", "Ti", "Ti", "Ti", "Al", "Al", "Al", "Al", "Ti", "Ti", "Ti", "Ti", "Al", "Al", "Al", "Al", "Ti", "Ti", "Ti", "Ti", "Al", "Al", "Al", "Al", "Ti", "Ti", "Ti", "Ti", "Al", "Al", "Al", "Al"], "positions_angstrom": [[-1.14, 0.905, 5.537], [-11.19, 2.089, 6.309], [-5.427, 0.148, 6.143], [-6.975, 1.186, 5.5], [-3.834, 1.357, 6.306], [-3.708, 3.948, 6.546], [-9.582, 0.937, 6.485], [-9.53, 3.463, 6.622], [-6.193, 3.498, 6.89], [-7.883, 2.297, 6.917], [-2.206, 0.11, 7.046], [-0.918, 3.475, 7.254], [-5.745, 0.954, 7.963], [-4.341, 2.63, 7.973], [-9.827, 4.919, 8.22], [-0.275, 0.998, 8.043], [-8.247, 1.211, 8.626], [-8.144, 3.771, 8.846], [-2.832, 1.285, 8.72], [-2.765, 3.809, 9.026], [-10.61, 3.28, 9.332], [-1.084, 2.549, 9.271], [-6.64, 0.007, 9.559], [-5.507, 3.253, 9.575], [-10.034, 0.716, 10.244], [-8.861, 2.481, 10.375], [-2.991, 0.046, 10.604], [-4.879, 0.818, 10.477], [-1.244, 1.102, 10.71], [-1.314, 3.724, 11.315], [-7.343, 1.233, 11.036], [-7.175, 3.755, 11.473], [-3.921, 3.733, 11.967], [-5.525, 2.436, 11.6], [-11.082, -0.044, 11.761], [-9.937, 3.27, 11.917], [-3.236, 1.183, 12.507], [-1.909, 2.65, 12.982], [-7.537, 4.932, 13.146], [-9.339, 0.708, 12.845], [-5.933, 1.155, 13.158], [-5.9, 3.774, 14.039], [-0.426, 1.253, 13.13], [-0.262, 3.666, 14.07], [-8.579, 3.557, 14.295], [-10.124, 2.311, 13.825], [-4.326, 5.046, 13.769], [-2.887, 3.719, 14.382], [-11.706, 8.802, 16.05], [-14.515, 8.746, 16.284], [-17.39, 8.784, 16.028], [-20.177, 8.873, 16.196], [-10.25, 6.245, 16.485], [-13.11, 6.24, 16.407], [-15.955, 6.148, 16.456], [-18.821, 6.183, 16.349], [-11.687, 5.268, 18.643], [-14.536, 5.295, 18.689], [-17.409, 5.218, 18.645], [-20.246, 5.282, 18.686], [-10.266, 7.851, 18.593], [-13.092, 7.826, 18.591], [-15.991, 7.819, 18.579], [-18.815, 7.808, 18.539], [-11.69, 6.918, 20.908], [-14.544, 6.918, 20.908], [-17.397, 6.918, 20.908], [-20.25, 6.918, 20.908], [-10.264, 9.46, 20.908], [-13.117, 9.46, 20.908], [-15.97, 9.46, 20.908], [-18.823, 9.46, 20.908], [-11.69, 8.563, 23.216], [-14.544, 8.563, 23.216], [-17.397, 8.563, 23.216], [-20.25, 8.563, 23.216], [-10.264, 6.021, 23.216], [-13.117, 6.021, 23.216], [-15.97, 6.021, 23.216], [-18.823, 6.021, 23.216]]}, "run_times": ["search of a film's placings with PET-MAD (80 atoms): 93 s on 16 vCPUs (AMD EPYC).", "r²SCAN+rVV10 relaxation of a slab, 5 runs (32 to 80 atoms): 26 to 193 s each on 16 vCPUs (AMD EPYC, Intel Xeon).", "r²SCAN+rVV10 levels of a slab (80 atoms): 36 s on 16 vCPUs (AMD EPYC)."]}